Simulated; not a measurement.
{"series": "Ions by the loss of Cl from MCl5(C2H4), in the gas", "what_changes": "the central atom, M", "about": "These values are gathered from the members' own records, and the series may have further members that aren't given here. A pair of members is compared in the methods that have both. The methods disagree on it if two put it in opposite orders, each by more than any stated margin, and it's otherwise too close to tell if one is within that margin. Signs are counted likewise. A percentage is null where the mean size is within the margin. Agreement between methods doesn't show that they're right.", "quantities": [{"quantity": "the threshold at 0 K of dissociative attachment, with the electron on what is lost, in eV", "methods_and_checks": ["A threshold is the least energy that an electron has to bring for the parts at rest, with no barrier or resonance calculated, and a negative one means that the step gives out energy. Single points in PySCF, in a triple-zeta basis with diffuse functions (quadruple zeta for CCSD(T)), on ωB97X-D3(BJ) structures, with a shared spin–orbit shift and, unless the value is vertical, zero-point energy. A member may never have been made. Each ion has the lowest form that any start reached. Other isomers weren't searched for, and may lie lower. Thresholds of attachment aren't checked against measurements."], "members": [{"member": "e⁻ + NbCl5(C2H4) → NbCl4(C2H4) + Cl⁻", "ωB97M-V": -0.91, "PBE0-D3(BJ)": -0.7, "r²SCAN-D4": -0.55, "B2GP-PLYP-D3(BJ)": -0.54}, {"member": "e⁻ + TaCl5(C2H4) → TaCl4(C2H4) + Cl⁻", "ωB97M-V": -0.19, "PBE0-D3(BJ)": -0.13, "r²SCAN-D4": -0.09, "B2GP-PLYP-D3(BJ)": 0.05}, {"member": "e⁻ + WCl5(C2H4) → WCl4(C2H4) + Cl⁻", "note": "The methods disagree on the spin of WCl4(C2H4): the triplet is lower in ωB97M-V, by up to 0.03 eV. The relaxed WCl4(C2H4) is taken as the singlet in every method.", "ωB97M-V": -1.01, "PBE0-D3(BJ)": -1.03, "r²SCAN-D4": -1.0, "B2GP-PLYP-D3(BJ)": -0.98}], "agreement": {"margin": 0.05, "all methods": {"on_each_member's_sign": {"agree": 2, "disagree": 0, "too_close_to_tell": 1}, "on_each_pair's_order": {"agree": 3, "disagree": 0}}, "PBE0-D3(BJ) against ωB97M-V": {"on_each_member's_sign": {"agree": 3, "disagree": 0}, "on_each_pair's_order": {"agree": 3, "disagree": 0}, "mean_difference": 0.0833, "mean_absolute_difference_as_percent_of_the_mean_size": 13.7, "mean_absolute_difference_in_changes_between_members_as_percent_of_their_mean_size": 28.0}, "r²SCAN-D4 against ωB97M-V": {"on_each_member's_sign": {"agree": 3, "disagree": 0}, "on_each_pair's_order": {"agree": 3, "disagree": 0}, "mean_difference": 0.157, "mean_absolute_difference_as_percent_of_the_mean_size": 22.3, "mean_absolute_difference_in_changes_between_members_as_percent_of_their_mean_size": 42.7}, "B2GP-PLYP-D3(BJ) against ωB97M-V": {"on_each_member's_sign": {"agree": 2, "disagree": 0, "too_close_to_tell": 1}, "on_each_pair's_order": {"agree": 3, "disagree": 0}, "mean_difference": 0.213, "mean_absolute_difference_as_percent_of_the_mean_size": 30.3, "mean_absolute_difference_in_changes_between_members_as_percent_of_their_mean_size": 41.5}}}, {"quantity": "the threshold at 0 K of dissociative ionisation, in eV", "methods_and_checks": ["A threshold is the least energy that an electron has to bring for the parts at rest, with no barrier or resonance calculated, and a negative one means that the step gives out energy. Single points in PySCF, in a triple-zeta basis with diffuse functions (quadruple zeta for CCSD(T)), on ωB97X-D3(BJ) structures, with a shared spin–orbit shift and, unless the value is vertical, zero-point energy. A member may never have been made. Each ion has the lowest form that any start reached. Other isomers weren't searched for, and may lie lower. The check that follows covers only the members that are marked as within it. On 16 measured thresholds of dissociative ionisation (of halomethanes, three hydrides and three carbonyls), ωB97M-V is off by a mean of 0.25 eV (2.1%), which passes the limit of 3% that was set beforehand, as do its trends."], "members": [{"member": "e⁻ + NbCl5(C2H4) → NbCl4(C2H4)⁺ + Cl + 2 e⁻", "ωB97M-V": 10.46, "PBE0-D3(BJ)": 10.42, "r²SCAN-D4": 10.48, "B2GP-PLYP-D3(BJ)": 10.43}, {"member": "e⁻ + TaCl5(C2H4) → TaCl4(C2H4)⁺ + Cl + 2 e⁻", "ωB97M-V": 10.61, "PBE0-D3(BJ)": 10.55, "r²SCAN-D4": 10.59, "B2GP-PLYP-D3(BJ)": 10.57}, {"member": "e⁻ + WCl5(C2H4) → WCl4(C2H4)⁺ + Cl + 2 e⁻", "ωB97M-V": 10.54, "PBE0-D3(BJ)": 10.5, "r²SCAN-D4": 10.54, "B2GP-PLYP-D3(BJ)": 10.51}], "agreement": {"margin": 0.05, "all methods": {"on_each_member's_sign": {"agree": 3, "disagree": 0}, "on_each_pair's_order": {"agree": 2, "disagree": 0, "too_close_to_tell": 1}}, "PBE0-D3(BJ) against ωB97M-V": {"on_each_member's_sign": {"agree": 3, "disagree": 0}, "on_each_pair's_order": {"agree": 2, "disagree": 0, "too_close_to_tell": 1}, "mean_difference": -0.0467, "mean_absolute_difference_as_percent_of_the_mean_size": 0.4, "mean_absolute_difference_in_changes_between_members_as_percent_of_their_mean_size": 13.3}, "r²SCAN-D4 against ωB97M-V": {"on_each_member's_sign": {"agree": 3, "disagree": 0}, "on_each_pair's_order": {"agree": 2, "disagree": 0, "too_close_to_tell": 1}, "mean_difference": 0.0, "mean_absolute_difference_as_percent_of_the_mean_size": 0.1, "mean_absolute_difference_in_changes_between_members_as_percent_of_their_mean_size": 26.7}, "B2GP-PLYP-D3(BJ) against ωB97M-V": {"on_each_member's_sign": {"agree": 3, "disagree": 0}, "on_each_pair's_order": {"agree": 3, "disagree": 0}, "mean_difference": -0.0333, "mean_absolute_difference_as_percent_of_the_mean_size": 0.3, "mean_absolute_difference_in_changes_between_members_as_percent_of_their_mean_size": 6.7}}}, {"quantity": "the threshold at 0 K of dissociative attachment, with the electron on what remains, in eV", "methods_and_checks": ["A threshold is the least energy that an electron has to bring for the parts at rest, with no barrier or resonance calculated, and a negative one means that the step gives out energy. Single points in PySCF, in a triple-zeta basis with diffuse functions (quadruple zeta for CCSD(T)), on ωB97X-D3(BJ) structures, with a shared spin–orbit shift and, unless the value is vertical, zero-point energy. A member may never have been made. Each ion has the lowest form that any start reached. Other isomers weren't searched for, and may lie lower. Thresholds of attachment aren't checked against measurements."], "members": [{"member": "e⁻ + NbCl5(C2H4) → NbCl4(C2H4)⁻ + Cl", "ωB97M-V": -0.3, "PBE0-D3(BJ)": -0.15, "r²SCAN-D4": 0.06, "B2GP-PLYP-D3(BJ)": -0.06}, {"member": "e⁻ + TaCl5(C2H4) → TaCl4(C2H4)⁻ + Cl", "ωB97M-V": 0.2, "PBE0-D3(BJ)": 0.26, "r²SCAN-D4": 0.4, "B2GP-PLYP-D3(BJ)": 0.35}, {"member": "e⁻ + WCl5(C2H4) → WCl4(C2H4)⁻ + Cl", "ωB97M-V": -0.8, "PBE0-D3(BJ)": -0.67, "r²SCAN-D4": -0.49, "B2GP-PLYP-D3(BJ)": -0.62}], "agreement": {"margin": 0.05, "all methods": {"on_each_member's_sign": {"agree": 2, "disagree": 1}, "on_each_pair's_order": {"agree": 3, "disagree": 0}}, "PBE0-D3(BJ) against ωB97M-V": {"on_each_member's_sign": {"agree": 3, "disagree": 0}, "on_each_pair's_order": {"agree": 3, "disagree": 0}, "mean_difference": 0.113, "mean_absolute_difference_as_percent_of_the_mean_size": 26.2, "mean_absolute_difference_in_changes_between_members_as_percent_of_their_mean_size": 9.0}, "r²SCAN-D4 against ωB97M-V": {"on_each_member's_sign": {"agree": 2, "disagree": 1}, "on_each_pair's_order": {"agree": 3, "disagree": 0}, "mean_difference": 0.29, "mean_absolute_difference_as_percent_of_the_mean_size": 66.9, "mean_absolute_difference_in_changes_between_members_as_percent_of_their_mean_size": 16.0}, "B2GP-PLYP-D3(BJ) against ωB97M-V": {"on_each_member's_sign": {"agree": 3, "disagree": 0}, "on_each_pair's_order": {"agree": 3, "disagree": 0}, "mean_difference": 0.19, "mean_absolute_difference_as_percent_of_the_mean_size": 43.8, "mean_absolute_difference_in_changes_between_members_as_percent_of_their_mean_size": 9.0}}}]}